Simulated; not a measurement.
{"series": "Ions by the loss of I from MClI2, in the gas", "what_changes": "the central atom, M", "about": "These values are gathered from the members' own records, and the series may have further members that aren't given here. A pair of members is compared in the methods that have both. The methods disagree on it if two put it in opposite orders, each by more than any stated margin, and it's otherwise too close to tell if one is within that margin. Signs are counted likewise. A percentage is null where the mean size is within the margin. Agreement between methods doesn't show that they're right.", "quantities": [{"quantity": "the threshold at 0 K of dissociative attachment, with the electron on what is lost, in eV", "methods_and_checks": ["A threshold is the least energy that an electron has to bring for the parts at rest, with no barrier or resonance calculated, and a negative one means that the step gives out energy. Single points in PySCF, in a triple-zeta basis with diffuse functions (quadruple zeta for CCSD(T)), on ωB97X-D3(BJ) structures, with a shared spin–orbit shift and, unless the value is vertical, zero-point energy. A member may never have been made. Each ion has the lowest form that any start reached. Other isomers weren't searched for, and may lie lower. Thresholds of attachment aren't checked against measurements."], "members": [{"member": "e⁻ + BClI2 → BClI + I⁻", "ωB97M-V": 0.44, "PBE0-D3(BJ)": 0.4, "r²SCAN-D4": 0.23, "B2GP-PLYP-D3(BJ)": 0.44, "CCSD(T)": 0.36}, {"member": "e⁻ + GaClI2 → GaClI + I⁻", "ωB97M-V": -0.19, "PBE0-D3(BJ)": -0.14, "r²SCAN-D4": -0.21, "B2GP-PLYP-D3(BJ)": -0.05, "CCSD(T)": -0.11}, {"member": "e⁻ + InClI2 → InClI + I⁻", "ωB97M-V": -0.4, "PBE0-D3(BJ)": -0.41, "r²SCAN-D4": -0.48, "B2GP-PLYP-D3(BJ)": -0.32, "CCSD(T)": -0.38}, {"member": "e⁻ + CClI2 → CClI + I⁻", "ωB97M-V": -1.21, "PBE0-D3(BJ)": -0.97, "r²SCAN-D4": -1.1, "B2GP-PLYP-D3(BJ)": -1.04, "CCSD(T)": -1.25}, {"member": "e⁻ + SiClI2 → SiClI + I⁻", "ωB97M-V": -1.63, "PBE0-D3(BJ)": -1.26, "r²SCAN-D4": -1.24, "B2GP-PLYP-D3(BJ)": -1.36, "CCSD(T)": -1.55}, {"member": "e⁻ + GeClI2 → GeClI + I⁻", "ωB97M-V": -2.1, "PBE0-D3(BJ)": -1.87, "r²SCAN-D4": -1.87, "B2GP-PLYP-D3(BJ)": -1.92, "CCSD(T)": -2.07}, {"member": "e⁻ + SnClI2 → SnClI + I⁻", "ωB97M-V": -2.08, "PBE0-D3(BJ)": -1.93, "r²SCAN-D4": -1.93, "B2GP-PLYP-D3(BJ)": -2.0, "CCSD(T)": -2.1}], "agreement": {"margin": 0.05, "all methods": {"on_each_member's_sign": {"agree": 6, "disagree": 0, "too_close_to_tell": 1}, "on_each_pair's_order": {"agree": 20, "disagree": 0, "too_close_to_tell": 1}}, "PBE0-D3(BJ) against ωB97M-V": {"on_each_member's_sign": {"agree": 7, "disagree": 0}, "on_each_pair's_order": {"agree": 20, "disagree": 0, "too_close_to_tell": 1}, "mean_difference": 0.141, "mean_absolute_difference_as_percent_of_the_mean_size": 13.5, "mean_absolute_difference_in_changes_between_members_as_percent_of_their_mean_size": 15.1}, "r²SCAN-D4 against ωB97M-V": {"on_each_member's_sign": {"agree": 7, "disagree": 0}, "on_each_pair's_order": {"agree": 20, "disagree": 0, "too_close_to_tell": 1}, "mean_difference": 0.0814, "mean_absolute_difference_as_percent_of_the_mean_size": 14.8, "mean_absolute_difference_in_changes_between_members_as_percent_of_their_mean_size": 20.5}, "B2GP-PLYP-D3(BJ) against ωB97M-V": {"on_each_member's_sign": {"agree": 6, "disagree": 0, "too_close_to_tell": 1}, "on_each_pair's_order": {"agree": 20, "disagree": 0, "too_close_to_tell": 1}, "mean_difference": 0.131, "mean_absolute_difference_as_percent_of_the_mean_size": 11.4, "mean_absolute_difference_in_changes_between_members_as_percent_of_their_mean_size": 8.7}, "CCSD(T) against ωB97M-V": {"on_each_member's_sign": {"agree": 7, "disagree": 0}, "on_each_pair's_order": {"agree": 20, "disagree": 0, "too_close_to_tell": 1}, "mean_difference": 0.01, "mean_absolute_difference_as_percent_of_the_mean_size": 4.3, "mean_absolute_difference_in_changes_between_members_as_percent_of_their_mean_size": 6.1}}}, {"quantity": "the threshold at 0 K of dissociative ionisation, in eV", "methods_and_checks": ["A threshold is the least energy that an electron has to bring for the parts at rest, with no barrier or resonance calculated, and a negative one means that the step gives out energy. Single points in PySCF, in a triple-zeta basis with diffuse functions (quadruple zeta for CCSD(T)), on ωB97X-D3(BJ) structures, with a shared spin–orbit shift and, unless the value is vertical, zero-point energy. A member may never have been made. Each ion has the lowest form that any start reached. Other isomers weren't searched for, and may lie lower. The check that follows covers only the members that are marked as within it. On 16 measured thresholds of dissociative ionisation (of halomethanes, three hydrides and three carbonyls), ωB97M-V is off by a mean of 0.25 eV (2.1%), which passes the limit of 3% that was set beforehand, as do its trends."], "members": [{"member": "e⁻ + BClI2 → BClI⁺ + I + 2 e⁻", "ωB97M-V": 10.29, "PBE0-D3(BJ)": 10.49, "r²SCAN-D4": 10.39, "B2GP-PLYP-D3(BJ)": 10.32, "CCSD(T)": 10.32}, {"member": "e⁻ + GaClI2 → GaClI⁺ + I + 2 e⁻", "ωB97M-V": 10.47, "PBE0-D3(BJ)": 10.59, "r²SCAN-D4": 10.64, "B2GP-PLYP-D3(BJ)": 10.54, "CCSD(T)": 10.51}, {"member": "e⁻ + InClI2 → InClI⁺ + I + 2 e⁻", "ωB97M-V": 10.23, "PBE0-D3(BJ)": 10.31, "r²SCAN-D4": 10.35, "B2GP-PLYP-D3(BJ)": 10.29, "CCSD(T)": 10.27}, {"member": "e⁻ + CClI2 → CClI⁺ + I + 2 e⁻", "ωB97M-V": 10.3, "PBE0-D3(BJ)": 10.41, "r²SCAN-D4": 10.26, "B2GP-PLYP-D3(BJ)": 10.31, "CCSD(T)": 10.3}, {"member": "e⁻ + SiClI2 → SiClI⁺ + I + 2 e⁻", "ωB97M-V": 10.42, "PBE0-D3(BJ)": 10.66, "r²SCAN-D4": 10.61, "B2GP-PLYP-D3(BJ)": 10.53, "CCSD(T)": 10.48}, {"member": "e⁻ + GeClI2 → GeClI⁺ + I + 2 e⁻", "ωB97M-V": 10.25, "PBE0-D3(BJ)": 10.43, "r²SCAN-D4": 10.43, "B2GP-PLYP-D3(BJ)": 10.36, "CCSD(T)": 10.3}, {"member": "e⁻ + SnClI2 → SnClI⁺ + I + 2 e⁻", "ωB97M-V": 10.01, "PBE0-D3(BJ)": 10.16, "r²SCAN-D4": 10.2, "B2GP-PLYP-D3(BJ)": 10.08, "CCSD(T)": 10.07}], "agreement": {"margin": 0.05, "all methods": {"on_each_member's_sign": {"agree": 7, "disagree": 0}, "on_each_pair's_order": {"agree": 14, "disagree": 1, "too_close_to_tell": 6}}, "PBE0-D3(BJ) against ωB97M-V": {"on_each_member's_sign": {"agree": 7, "disagree": 0}, "on_each_pair's_order": {"agree": 16, "disagree": 0, "too_close_to_tell": 5}, "mean_difference": 0.154, "mean_absolute_difference_as_percent_of_the_mean_size": 1.5, "mean_absolute_difference_in_changes_between_members_as_percent_of_their_mean_size": 39.8}, "r²SCAN-D4 against ωB97M-V": {"on_each_member's_sign": {"agree": 7, "disagree": 0}, "on_each_pair's_order": {"agree": 14, "disagree": 1, "too_close_to_tell": 6}, "mean_difference": 0.13, "mean_absolute_difference_as_percent_of_the_mean_size": 1.4, "mean_absolute_difference_in_changes_between_members_as_percent_of_their_mean_size": 51.4}, "B2GP-PLYP-D3(BJ) against ωB97M-V": {"on_each_member's_sign": {"agree": 7, "disagree": 0}, "on_each_pair's_order": {"agree": 14, "disagree": 0, "too_close_to_tell": 7}, "mean_difference": 0.0657, "mean_absolute_difference_as_percent_of_the_mean_size": 0.6, "mean_absolute_difference_in_changes_between_members_as_percent_of_their_mean_size": 26.0}, "CCSD(T) against ωB97M-V": {"on_each_member's_sign": {"agree": 7, "disagree": 0}, "on_each_pair's_order": {"agree": 14, "disagree": 0, "too_close_to_tell": 7}, "mean_difference": 0.04, "mean_absolute_difference_as_percent_of_the_mean_size": 0.4, "mean_absolute_difference_in_changes_between_members_as_percent_of_their_mean_size": 13.8}}}, {"quantity": "the threshold at 0 K of dissociative attachment, with the electron on what remains, in eV", "methods_and_checks": ["A threshold is the least energy that an electron has to bring for the parts at rest, with no barrier or resonance calculated, and a negative one means that the step gives out energy. Single points in PySCF, in a triple-zeta basis with diffuse functions (quadruple zeta for CCSD(T)), on ωB97X-D3(BJ) structures, with a shared spin–orbit shift and, unless the value is vertical, zero-point energy. A member may never have been made. Each ion has the lowest form that any start reached. Other isomers weren't searched for, and may lie lower. Thresholds of attachment aren't checked against measurements."], "members": [{"member": "e⁻ + BClI2 → BClI⁻ + I", "ωB97M-V": 1.61, "PBE0-D3(BJ)": 1.86, "r²SCAN-D4": 1.79, "B2GP-PLYP-D3(BJ)": 1.81, "CCSD(T)": 1.54}, {"member": "e⁻ + GaClI2 → GaClI⁻ + I", "ωB97M-V": -0.44, "PBE0-D3(BJ)": -0.21, "r²SCAN-D4": -0.2, "B2GP-PLYP-D3(BJ)": -0.19, "CCSD(T)": -0.32}, {"member": "e⁻ + InClI2 → InClI⁻ + I", "ωB97M-V": -0.77, "PBE0-D3(BJ)": -0.64, "r²SCAN-D4": -0.66, "B2GP-PLYP-D3(BJ)": -0.7, "CCSD(T)": -0.77}, {"member": "e⁻ + CClI2 → CClI⁻ + I", "ωB97M-V": -0.21, "PBE0-D3(BJ)": -0.05, "r²SCAN-D4": -0.22, "B2GP-PLYP-D3(BJ)": -0.1, "CCSD(T)": -0.24}, {"member": "e⁻ + SiClI2 → SiClI⁻ + I", "ωB97M-V": -0.14, "PBE0-D3(BJ)": 0.09, "r²SCAN-D4": 0.11, "B2GP-PLYP-D3(BJ)": 0.06, "CCSD(T)": -0.12}, {"member": "e⁻ + GeClI2 → GeClI⁻ + I", "ωB97M-V": -0.87, "PBE0-D3(BJ)": -0.62, "r²SCAN-D4": -0.62, "B2GP-PLYP-D3(BJ)": -0.65, "CCSD(T)": -0.82}, {"member": "e⁻ + SnClI2 → SnClI⁻ + I", "ωB97M-V": -0.95, "PBE0-D3(BJ)": -0.74, "r²SCAN-D4": -0.74, "B2GP-PLYP-D3(BJ)": -0.8, "CCSD(T)": -0.93}], "agreement": {"margin": 0.05, "all methods": {"on_each_member's_sign": {"agree": 5, "disagree": 1, "too_close_to_tell": 1}, "on_each_pair's_order": {"agree": 19, "disagree": 0, "too_close_to_tell": 2}}, "PBE0-D3(BJ) against ωB97M-V": {"on_each_member's_sign": {"agree": 5, "disagree": 1, "too_close_to_tell": 1}, "on_each_pair's_order": {"agree": 20, "disagree": 0, "too_close_to_tell": 1}, "mean_difference": 0.209, "mean_absolute_difference_as_percent_of_the_mean_size": 29.3, "mean_absolute_difference_in_changes_between_members_as_percent_of_their_mean_size": 5.8}, "r²SCAN-D4 against ωB97M-V": {"on_each_member's_sign": {"agree": 6, "disagree": 1}, "on_each_pair's_order": {"agree": 19, "disagree": 0, "too_close_to_tell": 2}, "mean_difference": 0.176, "mean_absolute_difference_as_percent_of_the_mean_size": 25.1, "mean_absolute_difference_in_changes_between_members_as_percent_of_their_mean_size": 11.5}, "B2GP-PLYP-D3(BJ) against ωB97M-V": {"on_each_member's_sign": {"agree": 6, "disagree": 1}, "on_each_pair's_order": {"agree": 20, "disagree": 0, "too_close_to_tell": 1}, "mean_difference": 0.171, "mean_absolute_difference_as_percent_of_the_mean_size": 24.0, "mean_absolute_difference_in_changes_between_members_as_percent_of_their_mean_size": 8.4}, "CCSD(T) against ωB97M-V": {"on_each_member's_sign": {"agree": 7, "disagree": 0}, "on_each_pair's_order": {"agree": 20, "disagree": 0, "too_close_to_tell": 1}, "mean_difference": 0.0157, "mean_absolute_difference_as_percent_of_the_mean_size": 6.2, "mean_absolute_difference_in_changes_between_members_as_percent_of_their_mean_size": 7.7}}}]}